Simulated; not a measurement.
{"formula": "Fe3Ni2Pt2", "space_group": "C2/m", "property": "relaxed structure and formation energy", "method": {"name": "r²SCAN", "program": "dft", "known_error": "On magnetic metals in our tests, it missed measured formation enthalpies by 0.08 eV per atom and volumes by 2% on average. Its competing phases and elements may have used any of our builds. Put on one zero, their energies agreed within 0.13 meV per atom in nine of ten, but about one magnetic run in fifty ended in another state."}, "notes": ["A learned potential took the relaxation's first steps, and DFT finished it. No distortion of lower symmetry was looked for, except any that an order of spins or orbitals brings, so the crystal may be unstable against one.", "The values with spin–orbit coupling rest on a further run, with no atom moved and the spins started along c. All the others leave it out.", "The hull is built from a list of measured and predicted phases of these elements, in the same method. Most of those were relaxed by a learned potential and then loosely by DFT, which in a few left the potential's cell as it was.", "In our tests the cohesive energies of 22 transition metals missed by 0.4 eV per atom on average, and a compound carries its elements' errors in proportion.", "The states at the Fermi level are averaged over about 0.1 eV.", "A label such as Fe1 counts that element's sites, in the structure's order.", "The formation energy is relative to ferromagnetic bcc Fe, ferromagnetic fcc Ni and fcc Pt.", "Our list of phases has no other structure of this formula, so none was compared.", "r²SCAN puts the magnetic metals Cr, Fe and Co too low in energy beside many of their compounds, so one that has been made can seem unstable, most of all where that element is among its competing phases. In our tests, the formation energies of CoSb, Co₂P, Zr₂Co, HfCo₂, FeGe, FeSi and Cr₃Si lay about 0.1 to 0.2 eV per atom above measured ones, but those of Pt's alloys with Cr or Fe (CrPt₃, FePt, FePt₃ and Fe₃Pt) lay about as far below.", "r²SCAN can give a metal moments that are too large, or that the real one lacks, and can choose the wrong order."], "structure": {"cell": {"a": 8.419, "b": 3.583, "c": 5.968, "beta": 98.5}, "sites": [["Fe", "2a", 0, 0, 0], ["Fe", "4i", 0.2897, 0, 0.8456], ["Ni", "4i", 0.1474, 0, 0.4288], ["Pt", "4i", 0.4249, 0, 0.2822]], "relaxed_in": "r²SCAN", "before_relaxation": {"source": "a calculated one from the Alexandria database", "space_group": "C2/m", "cell": {"a": 8.378, "b": 3.661, "c": 5.946, "beta": 98.3}, "sites": [["Fe", "2a", 0, 0, 0], ["Fe", "4i", 0.2886, 0, 0.8467], ["Ni", "4i", 0.146, 0, 0.4265], ["Pt", "4i", 0.4248, 0, 0.2791]]}}, "values": {"formation_energy_eV_per_atom": -0.19, "energy_above_hull_meV_per_atom": 69, "cohesive_energy_eV_per_atom": 5.14, "band_gap_eV": 0.0, "states_at_fermi_level_per_eV_per_atom": 0.63, "unenhanced_sommerfeld_coefficient_mJ_per_K2_per_mol_of_atoms": 1.48, "density_g_per_cm3": 12.59, "volume_Å3_per_atom": 12.72, "magnetic_order": "ferromagnetic", "kind_of_order_is_decided_in_this_method": true, "net_moment_μB_per_formula_unit": 11.27, "formation_energy_with_spin_orbit_eV_per_atom": -0.186, "band_gap_with_spin_orbit_eV": 0.0, "states_at_fermi_level_with_spin_orbit_per_eV_per_atom": 0.65, "dimensions_of_bonding": 3, "is_polar": false, "nearest_neighbours_Å": {"Fe–Ni": 2.53, "Fe–Pt": 2.58, "Fe–Fe": 2.59}, "neighbours": {"Fe1": "6 Fe (4 at 2.59 and 2 at 2.73 Å), 4 Pt at 2.60 Å and 2 Ni at 2.67 Å [cuboctahedron]", "Fe2": "3 Ni (2 at 2.53 and 1 at 2.60 Å), 4 Pt (2 at 2.58, 1 at 2.63 and 1 at 2.69 Å) and 5 Fe (2 at 2.59, 2 at 2.72 and 1 at 2.73 Å) [cuboctahedron]", "Ni": "4 Fe (2 at 2.53, 1 at 2.60 and 1 at 2.67 Å), 3 Ni (2 at 2.55 and 1 at 2.74 Å) and 5 Pt (1 at 2.61, 2 at 2.62 and 2 at 2.65 Å) [cuboctahedron]", "Pt": "6 Fe at 2.58 to 2.69 Å, 5 Ni (1 at 2.61, 2 at 2.62 and 2 at 2.65 Å) and 1 Pt at 2.72 Å [cuboctahedron]"}, "lowest_mixture_of_other_formulas": [{"formula": "Fe3Ni3Pt2", "space_group": "Pmmm", "share_of_atoms": 0.571, "formation_energy_eV_per_atom": -0.244, "structure_is_from": "the Materials Project"}, {"formula": "Fe2NiPt", "space_group": "P4/mmm", "share_of_atoms": 0.286, "formation_energy_eV_per_atom": -0.246, "structure_is_from": "Alexandria"}, {"formula": "FePt", "space_group": "P4/mmm", "share_of_atoms": 0.143, "formation_energy_eV_per_atom": -0.341, "structure_is_from": "the Materials Project"}], "energy_above_that_mixture_meV_per_atom": 69}, "run_times": {"relaxation_and_ground_state": ["The learned potential PET-OMat, first guess at the structure, which DFT may not use (7 atoms): 10 s on 4 vCPUs (AMD EPYC).", "r²SCAN single point, 7 runs (7 atoms): from 21 s (108 k-points, spin-polarised) to 58 s (400 k-points, spin-polarised, light settings) on 4 vCPUs (Intel Xeon), summing to 4.4 min.", "r²SCAN single point, 13 runs (spin-polarised): from 6 s to 37 s (both of those: 14 atoms, 200 k-points, light settings) on 16 vCPUs, summing to 4.0 min.", "r²SCAN relaxation, 4 runs (spin-polarised): from 31 s (14 atoms, 240 k-points, 7 steps) to 49 s (7 atoms, 980 k-points, 5 steps) on 16 vCPUs (Intel Xeon), summing to 2.7 min.", "r²SCAN single point with band energies, 2 runs (7 atoms, 980 k-points, bands at 322 k-points, spin-polarised): 36 to 47 s each on 16 vCPUs (Intel Xeon).", "r²SCAN single point with density of states (7 atoms, 225 k-points, 1,800-point k-mesh for the density of states, spin-polarised): 18 s on 16 vCPUs (Intel Xeon).", "r²SCAN+SOC single point with density of states (7 atoms, 225 k-points, 1,800-point k-mesh for the density of states): 37 s on 16 vCPUs (AMD EPYC).", "Together these used 2.7 vCPU-hours."]}}